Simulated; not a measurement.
{"formula": "C2H7FeO8P", "space_group": "P2_1/c", "property": "relaxed structure and formation energy", "method": {"name": "r²SCAN+U+rVV10 (U = 2.5 eV on Fe)", "program": "dft", "known_error": "On molecular and organic crystals with hydrogen in our tests, none with a Hubbard U, it put 14 formation energies 0.1 eV per atom below their measured enthalpies, and made volumes 5% too small, on average. Its competing phases and elements may have used any of our builds. Put on one zero, their energies agreed within 0.13 meV per atom in nine of ten, but about one magnetic run in fifty ended in another state."}, "notes": ["The hull is built from a list of measured and predicted phases of these elements, in the same method. Most of those were relaxed by a learned potential and then loosely by DFT, which in a few left the potential's cell as it was.", "The energies of the metals with a U, and of O₂, F₂ and Cl₂, each have a shift that is fitted to measured formation enthalpies.", "The formation energy leaves out zero-point energy, which matters with so much hydrogen.", "An organic compound can lie far above the hull and still keep, since its bonds change only over high barriers.", "The groups are judged by their atoms' distances, and leave out bonds to metals.", "A label such as H1 counts that element's sites, in the structure's order.", "Our list of phases has no other structure of this formula, so none was compared.", "In our tests on oxides, the gap in r²SCAN with a U missed measured ones by 0.5 eV on average, and was about as often too wide as too narrow.", "r²SCAN+U+rVV10 can choose the wrong magnetic order, or give one to a crystal that really has none."], "caution": "Some of these results are doubtful; see the notes after them.", "structure": {"cell": {"a": 5.64, "b": 15.359, "c": 7.762, "beta": 108.23}, "sites": [["Fe", "4e", 0.2344, 0.1335, 0.4798], ["H", "4e", 0.0126, 0.7253, 0.7552], ["H", "4e", 0.0389, 0.5693, 0.8283], ["H", "4e", 0.2165, 0.6304, 0.9756], ["H", "4e", 0.2113, 0.6951, 0.497], ["H", "4e", 0.273, 0.072, 0.9967], ["H", "4e", 0.4605, 0.5191, 0.1496], ["H", "4e", 0.4458, 0.5569, 0.714], ["C", "4e", 0.1381, 0.5726, 0.3588], ["C", "4e", 0.2044, 0.6685, 0.3647], ["P", "4e", 0.4856, 0.1818, 0.1658], ["O", "4e", 0.0207, 0.0427, 0.2819], ["O", "4e", 0.028, 0.7138, 0.2195], ["O", "4e", 0.0482, 0.6271, 0.8865], ["O", "4e", 0.2577, 0.5284, 0.4934], ["O", "4e", 0.2837, 0.1383, 0.0027], ["O", "4e", 0.437, 0.2227, 0.6692], ["O", "4e", 0.4556, 0.0441, 0.6605], ["O", "4e", 0.4948, 0.6342, 0.1563]], "relaxed_in": "r²SCAN+U+rVV10 (U = 2.5 eV on Fe)", "before_relaxation": {"source": "a measured one from the Crystallography Open Database", "space_group": "P2_1/c", "cell": {"a": 5.731, "b": 15.504, "c": 7.861, "beta": 109.29}, "sites": [["Fe", "4e", 0.2342, 0.1354, 0.477], ["H", "4e", 0.023, 0.733, 0.749], ["H", "4e", 0.036, 0.574, 0.843], ["H", "4e", 0.185, 0.632, 0.952], ["H", "4e", 0.2185, 0.6942, 0.4801], ["H", "4e", 0.282, 0.086, 0.993], ["H", "4e", 0.464, 0.514, 0.149], ["H", "4e", 0.465, 0.558, 0.74], ["C", "4e", 0.141, 0.5745, 0.3571], ["C", "4e", 0.214, 0.6694, 0.3645], ["P", "4e", 0.48, 0.1807, 0.1633], ["O", "4e", 0.0216, 0.0461, 0.2835], ["O", "4e", 0.0345, 0.7154, 0.2179], ["O", "4e", 0.0443, 0.6265, 0.8905], ["O", "4e", 0.2585, 0.53, 0.4907], ["O", "4e", 0.2837, 0.1366, 0.0007], ["O", "4e", 0.4256, 0.2251, 0.6605], ["O", "4e", 0.4564, 0.0451, 0.6575], ["O", "4e", 0.4999, 0.6351, 0.1602]]}}, "values": {"formation_energy_eV_per_atom": -1.273, "energy_above_hull_meV_per_atom": 92, "band_gap_eV": 3.45, "gap_is_direct": true, "least_direct_gap_eV": 3.45, "density_g_per_cm3": 2.56, "volume_Å3_per_atom": 8.4, "magnetic_order": "antiferromagnetic", "kind_of_order_is_decided_in_this_method": false, "net_moment_μB_per_formula_unit": 0.0, "covalent_groups_of_non_metals_per_formula_unit": {"C2H3O6P": 1, "H2O": 2}, "dimensions_of_bonding": 2, "is_polar": false, "nearest_neighbours_Å": {"H–O": 0.98, "H–C": 1.09, "C–O": 1.25, "P–O": 1.49, "Fe–O": 2.07}, "neighbours": {"Fe": "6 O at 2.07 to 2.16 Å [FeO₆ octahedron, angles 76 to 103°]", "H1, H2, H6 and H7": "1 O at 0.98 to 0.99 Å, facing 1 O at 1.75 to 1.80 Å (O–H···O 154 to 173°)", "H3 and H5": "1 O at 0.99 to 1.02 Å, facing 1 O at 1.54 to 1.75 Å (O–H···O 172 to 178°)", "H4": "1 C at 1.09 Å", "C1": "2 O at 1.25 and 1.26 Å (125° apart) and 1 C at 1.52 Å", "C2": "1 H at 1.09 Å, 1 O at 1.43 Å, 1 C at 1.52 Å (O–C–C 110°) and 1 P at 1.85 Å", "P": "3 O (1 at 1.49, 1 at 1.53 and 1 at 1.56 Å) and 1 C at 1.85 Å", "O1": "1 C at 1.26 Å and 1 Fe at 2.14 Å (C–O–Fe 118°)", "O2": "1 H at 0.99 Å, 1 C at 1.43 Å and 1 Fe at 2.16 Å (C–O–Fe 116°)", "O3 and O7": "2 H at 0.98 to 0.99 Å (105 to 106° apart) and 1 Fe at 2.08 to 2.16 Å", "O4": "1 C at 1.25 Å", "O5": "1 H at 1.02 Å and 1 P at 1.56 Å", "O6 and O8": "1 P at 1.49 to 1.53 Å and 1 Fe at 2.07 to 2.11 Å (P–O–Fe 126 to 134°)"}, "lowest_mixture_of_other_formulas": [{"formula": "Fe(H2PO4)2·2H2O", "space_group": "P2_1/c", "share_of_atoms": 0.553, "formation_energy_eV_per_atom": -1.622, "structure_is_from": "the Materials Project"}, {"formula": "H2O", "space_group": "R-3", "share_of_atoms": 0.237, "formation_energy_eV_per_atom": -1.085, "structure_is_from": "the Materials Project"}, {"formula": "FeCO3", "space_group": "C2/c", "share_of_atoms": 0.132, "formation_energy_eV_per_atom": -1.604, "structure_is_from": "the Materials Project"}, {"formula": "C", "share_of_atoms": 0.079}], "energy_above_that_mixture_meV_per_atom": 92}, "measured": ["Measured at 130 K: a = 5.731 Å, b = 15.504 Å, c = 7.861 Å and β = 109.29° (Fu et al., Crystal Growth & Design, 2005; COD 4505123). The relaxed volume is 3.1% smaller. In the measured cell, the relaxed fractional coordinates put every atom but H within 0.09 Å of its measured place, and every H within 0.23 Å. A measured place of H is often rough, above all where it was found with X-rays, which hardly see H and put it too near the atom that it is bonded to.", "Measured: volume 8.67 Å³/atom (130 K, diffraction)."], "notes_on_the_results": {"notes": ["DFT reaches this structure both by itself and after a learned potential has taken the relaxation's first steps. No distortion of lower symmetry was looked for, except any that an order of spins or orbitals brings, so the crystal may be unstable against one.", "The lowest orders that were compared lie within 1 meV per magnetic atom of each other, so in this method the crystal would order only below about 10 K, if at all, unless other pairs of spins couple more strongly.", "Through its 6 O, Fe shares corners with 2 P. Through its 3 O, P shares corners with 2 Fe. That count leaves out C.", "The strongest bonds, judged by their lengths, form layers, and the shortest contact between those is H–O at 1.54 Å. Between atoms other than H it is O–O at 2.56 Å.", "The formation energy is relative to Fe's fitted energy, H₂ molecules, graphite, black P (measured enthalpies usually start from red P or else from white P, which lies higher) and O₂'s fitted energy.", "The magnetic order is undecided, since the lowest states are too close to rank with confidence.", "Occupations of the d shells' natural orbitals, out of 1 for each spin, with U = 2.5 eV on Fe: Fe, majority 1.00 × 3, 0.99 × 2 and minority 0.99, 0.10, 0.08, 0.03, 0.02.", "The electrons with a U may settle in several states, and this is the lowest that a search found in this cell.", "The band gap is direct, at the zone-boundary point k = (0.5, 0.5, −0.5). The valence bands are as high at the zone-boundary point k = (0, 0.5, 0.5), to within 0.01 eV. Here k is in the reciprocal axes of the conventional cell."]}, "run_times": {"relaxation_and_ground_state": ["The learned potential PET-OMat, first guess at the structure, which DFT may not use (76 atoms): 21 s on 4 vCPUs (AMD EPYC).", "r²SCAN+U+rVV10 single point, 22 runs: from 10 s (76 atoms, 18 k-points, light settings) to 2.5 min (152 atoms, 8 k-points, spin-polarised, light settings) on 16 vCPUs (AMD EPYC), summing to 30 min.", "r²SCAN+U+rVV10 search for the lowest filling of the orbitals, 3 runs (76 atoms, 6 k-points, spin-polarised, light settings): 4.2 to 19 min each on 16 vCPUs (AMD EPYC), summing to 34 min.", "r²SCAN+U+rVV10 relaxation, 5 runs (76 atoms, spin-polarised): from 77 s (10 k-points, 12 steps) to 7.4 min (16 k-points, 30 steps) on 16 vCPUs (AMD EPYC), summing to 24 min.", "r²SCAN+U+rVV10 single point with band energies, 2 runs (76 atoms, 60 k-points, spin-polarised): 79 s (bands at 29 k-points) and 1.9 min (bands at 65 k-points) on 16 vCPUs (AMD EPYC).", "Together these used 24 vCPU-hours."]}}